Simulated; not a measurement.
{"material": "amorphous Sr₄₀Al₃₀Si₃₀ oxide", "nominal_atomic_percent": {"Al": 12.24, "O": 59.18, "Si": 12.24, "Sr": 16.33}, "how_its_cells_were_made": "The learned potential PET-MAD-S 1.6 cooled 6 melts of about 98 atoms (starting temperature 3500 to 4200 K) at 78 to 93 K/ps, with its pressure corrected to DFT's, to 45% of their starting temperature, and then to 300 K in a few ps. VASP, in r²SCAN+rVV10 without spin, then relaxed each glass's atoms and volume at 0 K. Springs kept the hot anions from pairing. So fast a quench leaves more disorder than a real glass has, and the composition may really crystallise or unmix.", "cell": "Number 4 of 6. One cell's values scatter about the glass's.", "atoms_in_the_cell": {"Al": 12, "O": 58, "Si": 12, "Sr": 16}, "structure": {"method": "A learned potential's quench, last relaxed in r²SCAN+rVV10 by our DFT code.", "cubic_cell_side_angstrom": 11.291, "positions_angstrom": {"Al": [[1.04, 8.68, 1.6], [4.82, 5.01, 8.83], [3.42, 1.79, 4.12], [10.27, 4.72, 1.34], [9.95, 7.07, 5.57], [5.66, 1.3, 2.87], [3.05, 7.66, 0.42], [4.52, 2.11, 9.36], [2.77, 0.27, 6.22], [9.35, 7.16, 11.09], [6.97, 5.23, 11.23], [0.39, 1.17, 4.51]], "O": [[8.69, 6.24, 4.74], [9.22, 0.21, 0.66], [2.38, 8.67, 8.41], [4.01, 0.65, 2.69], [0.27, 1.8, 2.83], [9.8, 6.37, 1.28], [0.3, 6.57, 5.23], [9.09, 3.73, 2.16], [6.02, 10.89, 6.98], [5.07, 8.6, 8.07], [10.43, 10.1, 7.44], [3.72, 3.61, 8.86], [0.62, 5.31, 8.14], [0.07, 2.5, 5.63], [7.47, 11.0, 9.14], [8.07, 3.96, 10.79], [2.82, 7.45, 4.72], [1.51, 0.35, 7.41], [6.77, 2.3, 1.92], [6.03, 8.74, 5.62], [5.03, 2.57, 3.9], [7.95, 1.19, 6.81], [0.93, 9.18, 5.54], [3.77, 10.12, 6.11], [8.4, 9.53, 2.18], [7.62, 6.83, 11.0], [1.16, 2.25, 9.09], [9.49, 4.43, 8.6], [2.04, 0.53, 4.58], [1.91, 2.89, 0.94], [6.75, 4.9, 1.75], [6.25, 10.57, 0.72], [11.1, 9.89, 1.5], [10.67, 4.05, 11.04], [1.29, 11.13, 10.15], [4.87, 1.89, 11.04], [0.83, 7.88, 3.14], [9.34, 8.93, 11.1], [3.7, 6.37, 8.86], [1.27, 7.71, 0.12], [6.02, 1.85, 8.45], [3.3, 6.01, 0.96], [9.64, 8.78, 5.32], [0.36, 4.43, 2.45], [6.58, 11.14, 3.29], [5.5, 4.92, 10.44], [3.48, 0.73, 9.05], [9.5, 2.05, 9.75], [3.62, 1.82, 5.98], [7.51, 3.66, 4.16], [2.44, 3.22, 3.53], [10.3, 6.73, 9.71], [9.63, 6.63, 7.23], [2.82, 9.03, 1.6], [6.01, 8.63, 2.54], [4.11, 8.4, 10.47], [5.8, 5.0, 7.4], [10.53, 11.22, 5.04]], "Si": [[9.43, 3.61, 10.01], [1.26, 7.81, 4.72], [3.69, 7.99, 8.9], [1.86, 0.79, 8.96], [6.77, 9.97, 2.12], [1.26, 3.02, 2.4], [9.55, 10.01, 1.04], [10.77, 9.84, 5.91], [10.41, 5.79, 8.38], [6.93, 0.59, 7.93], [7.5, 3.63, 2.56], [5.16, 9.55, 6.71]], "Sr": [[6.66, 9.0, 10.21], [4.43, 3.72, 1.12], [1.76, 4.82, 10.29], [7.82, 7.02, 2.68], [7.36, 1.38, 10.96], [10.31, 1.27, 7.59], [2.37, 5.77, 3.1], [9.89, 4.07, 4.53], [7.92, 10.56, 5.21], [7.06, 6.71, 6.59], [0.3, 8.99, 9.34], [11.23, 1.38, 0.14], [3.66, 11.09, 0.28], [6.01, 2.97, 6.08], [4.01, 9.41, 3.72], [1.9, 3.5, 7.03]]}}, "density": {"method": "The volume that VASP's r²SCAN+rVV10 gave after the learned potential's quench.", "known_error": "It was 4% from the measured density (root mean square) in 45 oxide glasses and dense films.", "g_per_cm3": 3.45}, "thermal_conductivity": {"method": "Calculated by the harmonic theory of Allen and Feldman, in r²SCAN+rVV10 without spin, by our plane-wave PAW DFT code. That relaxed the cell's atoms again at its volume, to 0.003 eV/Å, and found its force constants by perturbation theory, at 500 eV and Γ. They were interpolated to 4×4×4 wavevectors, with the long-ranged forces of the Born charges. A mode's diffusivity sums its couplings to the others by the heat flux, and we gave that sum's delta function a Gaussian's standard deviation of 1.2 meV, which is four spacings of the lower half of the modes. The modes have Bose–Einstein statistics, and the structure is frozen at every temperature. Anharmonicity, the long free paths of sound waves, any electrons' heat and a film's interfaces are left out.", "known_error": "It usually reads low, and it failed its check on films. For about 55 bulk oxide glasses at room temperature, it gave a median 0.8 of the measured value, and 0.65 to 1.1 for eight in ten. About a quarter of those were measured as diffusivities, which we multiplied by our own heat capacities. For 19 oxide and nitride films the median was 0.8 too, but that range was 0.5 to 1.6, and it predicted the changes between one laboratory's films no better than assuming none. In–Zn and In–Ga–Zn oxides read 0.45 to 0.75, and no oxide of Hf or Zr could be checked. Other temperatures are nearly unchecked, and the cold values can be much lower still, as Si₃N₄'s was at 100 K.", "at_300_k_w_per_m_k": 0.63, "along_x_y_and_z_at_300_k_w_per_m_k": [0.641, 0.657, 0.592], "by_temperature_w_per_m_k": {"100 K": 0.357, "150 K": 0.465, "200 K": 0.539, "250 K": 0.592, "300 K": 0.63, "400 K": 0.681, "500 K": 0.711, "600 K": 0.729}}, "dielectric_response": {"method": "Perturbation theory in r²SCAN+rVV10 by our DFT code, on a shifted 2×2×2 mesh, with the ions' part from the harmonic modes at Γ. One soft mode can dominate that part in a cell.", "known_error": "These weren't themselves checked against measurements. In 356 oxide cells both constants were a median 2% above those of a method in VASP, whose static constant erred by about 25% against measured oxides. That one was 1.6 to 1.8 times too high for five of nine films with much La or Zr, and only 0.4 to 0.6 of the four highest measured constants, those of Nb₂O₅, SrTa₂O₆, LaLuO₃ and a bismuth borate.", "electronic_dielectric_constant": 2.66, "static_dielectric_constant": 8.17, "mean_born_charges_e": {"Al": 2.53, "O": -1.79, "Si": 2.93, "Sr": 2.39}}, "run_times": ["r²SCAN+rVV10 relaxation, perturbation theory with a field and Allen–Feldman sums in our DFT code (98 atoms): 522 s on 16 vCPUs (AMD EPYC)."]}